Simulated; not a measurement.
{"formula": "Ba2Fe2O5", "space_group": "P4/mmm", "property": "refractive index and optical absorption", "method": {"name": "r²SCAN+U by independent particles, moved to HSE06's gap, without excitons, local fields, phonons or spin–orbit coupling", "program": "dft", "known_error": "We have no test on magnets, and in our tests on 54 other crystals with direct gaps over 1.2 eV, it missed the refractive index measured below the gap by 3% on average."}, "notes": ["In a magnet one shift for all transitions is crude, and those within an ion's own shell, which colour many such crystals, are missing.", "The onsets share the error of HSE06's gap. In our tests on 44 magnetic insulators of 3d metals, HSE06 missed the measured gap, mostly an edge of absorption, by 0.7 eV on average, and was usually too wide.", "The remaining notes are on the crystal's structure and ground state.", "In our tests on oxides, the gap in r²SCAN with a U missed measured ones by 0.5 eV on average, and was about as often too wide as too narrow.", "r²SCAN+U can choose the wrong magnetic order, or give one to a crystal that really has none."], "caution": "The crystal's structure or ground state is in some doubt; see the notes after the results.", "structure": {"cell": {"a": 3.983, "c": 8.133}, "sites": [["Ba", "1a", 0, 0, 0], ["Ba", "1b", 0, 0, 0.5], ["Fe", "2h", 0.5, 0.5, 0.2322], ["O", "1c", 0.5, 0.5, 0], ["O", "4i", 0, 0.5, 0.2706]], "relaxed_in": "r²SCAN+U (U = 2.5 eV on Fe)", "starting_structure": "a calculated one from the Materials Project"}, "values": {"refractive_index_at_long_wavelengths": 2.16, "electronic_permittivity": 4.66, "refractive_index_at_589_nm": 2.26, "refractive_index_at_589_nm_by_polarisation": {"across c": 2.3, "along c": 2.16}, "birefringence_at_long_wavelengths": 0.097, "birefringence_at_589_nm": 0.135, "abbe_number": null, "onset_of_direct_absorption_at_1_per_μm_eV": 3.49, "onset_above_band_gap_eV": 1.04, "onset_of_direct_absorption_at_10_per_μm_eV": 3.81, "direct_absorption_at_589_nm_per_μm": 0, "efficiency_of_an_ideal_solar_cell_0.5_μm_thick_by_direct_absorption_percent": 2.2}, "ground_state": {"method": "r²SCAN+U", "program": "dft", "energy_above_hull_meV_per_atom": 44, "magnetic_order": "antiferromagnetic"}, "notes_on_the_results": {"notes": ["Every transition is moved up by 1.04 eV, which makes the least direct gap 2.57 eV, as in HSE06. The band gap in HSE06 is 2.45 eV, and without phonons nothing is absorbed between the two.", "The transition across r²SCAN+U's least direct gap is forbidden or nearly so: its Kane energy 2|p|²/m is under 0.01 eV. The first transition at that point whose mean Kane energy is 1 eV or more lies 1.71 eV higher.", "Direct absorption that is under 1 per μm, but can still matter in a thick piece, begins at the least direct gap of 2.57 eV.", "Some polarisation reaches 1 per μm at 3.12 eV, and at 3.69 eV all of them do, a spread of 0.57 eV. By axis, it is first reached at 3.12 eV across c and 3.69 eV along c. In between, the strongest absorption falls back to 0.92 per μm, at 3.22 eV.", "Up to 10 eV, the mean ε₂, smoothed by 0.1 eV, has peaks of 7.7 at 4.9 eV and 3.9 at 6.0 eV.", "The mean index rises by 0.0853 from 656 to 486 nm, for an Abbe number of 14.7, which doesn't count, since the crystal absorbs at or near those wavelengths.", "Sunlight (AM1.5G) offers 6.8 mA/cm² above the band gap of 2.45 eV, of which a film 500 nm thick on a mirror, with no reflection at its front, absorbs 1.1 by direct transitions. With only the radiative loss of a perfect absorber with that gap, a film's efficiency would be 2.2%.", "The remaining notes are on the crystal's structure and ground state.", "The crystal lies 44 meV per atom above another structure of this formula, one from the Materials Project in space group P2_1/c."]}, "run_times": {"this_property": ["HSE06 single point with band energies (18 atoms, 32 k-points, bands at 1 k-point, spin-polarised): 25 s on 16 vCPUs (AMD EPYC).", "r²SCAN+U single point with independent-particle optics (18 atoms, 150 k-points, 75-point k-mesh for the optics, 178 bands, k·p interpolation between the k-points, spin-polarised): 3.2 min on 4 vCPUs (AMD EPYC).", "r²SCAN+U single point with independent-particle optics (18 atoms, 150 k-points, 1 k-point for the optics, 67 empty bands, spin-polarised): 2.0 min on 4 vCPUs (AMD EPYC).", "Together these used 28 vCPU-minutes."]}}